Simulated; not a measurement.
{"formula": "Cs3Ce2PuTe6", "space_group": "C2/m", "property": "band gap", "method": {"name": "HSE06, without phonons or spin–orbit coupling", "program": "dft", "known_error": "We have no test on such magnets, and in our tests on four magnetic dioxides of actinides HSE06 missed the measured gap by 0.3 eV on average."}, "notes": ["The least direct gap is taken within one spin.", "Spin–orbit coupling, which is left out, splits a partly filled f shell, and may change this gap markedly.", "Coordinates of k are in the reciprocal axes of the conventional cell.", "The remaining notes are on the crystal's structure and ground state.", "r²SCAN leaves the 4f electron of trivalent Ce at the Fermi level, which can make an insulator a metal. A partly filled 4f shell has several states in r²SCAN, and a calculation can end in one that is up to 0.1 eV per atom above the lowest.", "A partly filled 5f shell has several states in r²SCAN, and a calculation can end in one that is up to 0.1 eV per atom above the lowest, with another gap and another ranking of the magnetic orders.", "r²SCAN+rVV10 can choose the wrong magnetic order, or give one to a crystal that really has none."], "caution": "The crystal's structure or ground state is in some doubt; see the notes after the results.", "structure": {"cell": {"a": 8.097, "b": 13.989, "c": 9.235, "beta": 107}, "sites": [["Cs", "2a", 0, 0, 0], ["Cs", "4g", 0, 0.3318, 0], ["Ce", "4h", 0, 0.1665, 0.5], ["Pu", "2d", 0, 0.5, 0.5], ["Te", "4i", 0.2355, 0, 0.6961], ["Te", "8j", 0.2299, 0.3354, 0.6952]], "relaxed_in": "r²SCAN+rVV10", "starting_structure": "a calculated one from the Alexandria database"}, "values": {"band_gap_eV": 1.9, "gap_type": "indirect", "valence_top_at": "Γ", "conduction_bottom_at": "zone-boundary point k = (0, 1, 0)", "least_direct_gap_eV": 2.23, "least_direct_gap_at": "Γ", "band_gap_with_spin_orbit_eV": null}, "ground_state": {"method": "r²SCAN+rVV10", "program": "dft", "energy_above_hull_meV_per_atom": 0, "band_gap_eV": 0.46, "band_gap_with_spin_orbit_eV": 0.53, "magnetic_order": "ferromagnetic", "kind_of_order_is_decided_in_this_method": false}, "notes_on_the_results": {"notes": ["Both edges belong to the majority spin.", "HSE06 with spin–orbit coupling isn't set up here for magnets. The change that the coupling makes in r²SCAN+rVV10 would leave a gap of 1.97 eV, but what it does to this partly filled shell there needn't hold in HSE06.", "The remaining notes are on the crystal's structure and ground state.", "The ground state's moments on plutonium are the spins alone, without the orbital moments that spin–orbit coupling brings. The real moments on plutonium, and their order, may be quite different, or they may vanish.", "The magnetic order is undecided, since the lowest states are too close to rank with confidence.", "Relaxing the crystal in its magnetic order failed or led to another order, so its structure is not its own minimum."]}, "run_times": {"this_property": ["HSE06 single point with band energies, with its SCF unconverged, 2 runs (12 atoms, 18 k-points, bands at 9 k-points, spin-polarised): 2.3 to 4.6 min each on 32 vCPUs (Intel Xeon).", "PBEsol+U single point, 2 runs (12 atoms, 8 k-points, spin-polarised): 35 s to 9.9 min each on 4 vCPUs (Intel Xeon).", "PBEsol+U search for the lowest filling of the orbitals (12 atoms, 8 k-points, spin-polarised, light settings): 5.0 min on 4 vCPUs (Intel Xeon).", "HSE06 single point with band energies (12 atoms, 18 k-points, bands at 9 k-points, spin-polarised): 16 min on 32 vCPUs (Intel Xeon).", "Together these used 13 vCPU-hours."]}}